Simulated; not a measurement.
{"material": "a (110) superlattice of perovskite SrTiO₃ and BaTiO₃, with 1 and 3 planes of cations in turn, stress-free", "wanted": "its permittivity, soft modes and gap, as a capacitor's dielectric", "series": ["a (hkl) superlattice of perovskite SrTiO₃ and BaTiO₃, with 1 and 3 planes of cations in turn, stress-free: the layers' plane changes", "a (110) superlattice of perovskite SrTiO₃ and BaTiO₃, stress-free: the number of planes of each changes", "a (110) superlattice of perovskite SrTiO₃ and another oxide, with 1 and 3 planes of cations in turn, stress-free: that oxide changes"], "method": "Plane-wave PAW DFT in VASP 6.6.1 (a patched build, r10), at 0 K and without spin, in a neutral periodic cell, Sr₂Ba₆Ti₈O₂₄. It has a cutoff of 600 eV, mostly the GW potentials, a correction for Pulay stress, and 8 k-points, moved a quarter of a step off Γ. The learned potential PET-MAD searched for distortions from 34 shaken starts, and PBEsol relaxed its lowest 3 minima and went on from the lowest. Each functional relaxed the atoms and the lattice itself, and went on downhill wherever a vibration at Γ was unstable, alone or with a strain, whose stiffness was taken from the learned potential. So only distortions with this cell's period were tried. PBEsol then relaxed the cell again from the forms into which a field of 1 MV/cm, in any functional, had switched it while storing under a quarter of its work. The forms that the field gave in the LDA were also relaxed in their own functional. None ended in another form of this phase that was clearly lower. Force constants are by central differences: along all 117 directions in PBEsol, and along the soft and polar ones (12 in r²SCAN+rVV10 and 13 in the LDA) in the others, with PBEsol's between the rest. Optical permittivities and Born charges are by perturbation theory, which VASP doesn't have for meta-GGAs. So each permittivity that is labelled r²SCAN+rVV10 has that functional's structure and forces, but PBEsol's optical part and Born charges on that structure. For fields of 1 MV/cm, the atoms are relaxed at fixed strain under the field's forces on their zero-field Born charges, with the symmetry that the field leaves. Gaps are on a finer mesh through Γ. A hybrid's is for the r²SCAN+rVV10 structure, as PBEsol's gap there plus the hybrid's change from it on a coarse mesh. The dielectric-dependent hybrid is PBE0 with its share of exact exchange set to 1 over PBEsol's mean optical permittivity there.", "definitions": "Permittivities are relative and at fixed strain, for one domain with classical ions at 0 K, and have no part from moving walls, hopping defects or carriers. a, b and c are the conventional axes of the ideal perovskite structure, as this cell deforms them. Where it shears them, values along a, b and c are along the three perpendicular directions that lie nearest to them. A mean is a third of the trace. A numerical range is for every force constant being 0.1 eV/Å² stiffer or softer, and a permittivity is given as over a value where a direction that carries a dipole is too flat to resolve. The permittivity between two fields is the change in electric displacement over the change in field, each applied to the relaxed cell. An axis's soft mode is the lowest transverse vibration that gives at least a tenth of the ions' permittivity along it, or else the one that gives most. Where several give about a tenth, a slight change in the forces can change which that is. A negative frequency is an imaginary one. A polar distortion is one that allows a polarisation which the ions on their ideal sites wouldn't, and may be only a dopant's off-centring. Shifts are from the nearest ideal sites, less the anions' mean shift. Their polarisation has no part from the electrons, and includes that of the atoms that move around a dopant or vacancy, which isn't ferroelectricity. Space groups hold within 0.012 Å, and coordinations are Hoppe's effective ones. A cell's framework is the bonds of the cations on Ti's sites, up to 1.3 times each one's mean length. The cell counts as its phase while it keeps most of the ideal framework's bonds, gains few others, and keeps roughly its shape, so it may be tilted, distorted, or rebuilt around a dopant.", "known_errors": ["Against measurements, where the first method is judged by marks that were set beforehand. In these checks alone, a cell with any polar distortion counts as having a 1/ε of 0, since none of the measured crystals is ferroelectric.", "1/ε of titanates and KTaO₃ at room temperature, in r²SCAN+rVV10, PBEsol and the LDA: 5 values are off by a mean 46%, 61% and 32%, or with signs −43%, −61% and −12% (mark 20%). That misses. Scored again afterwards, with each polar cell's own permittivity: 5 values are off by a mean 36%, 42% and 32%, or with signs −33%, −41% and −12%.", "1/ε of rutile, titanates and BaZrO₃ under 50 K, in r²SCAN+rVV10, PBEsol and the LDA: 6 values are off by a mean 32%, 49% and 31%, or with signs −27%, −49% and −2.7% (mark 20%). That misses.", "1/ε between undoped oxides or their axes, in r²SCAN+rVV10, PBEsol and the LDA: 20 changes are off by 23%, 24% and 26% of their mean size (mark 50%); the sign is right in 20, 20 and 20 of 20 (mark 80%). That passes. Scored again afterwards, with each polar cell's own permittivity: 20 changes are off by 24%, 26% and 26% of their mean size; the sign is right in 20, 19 and 20 of 20.", "Whether a crystal, alloy or strained film is ferroelectric when cold, in r²SCAN+rVV10, PBEsol and the LDA: it's right in 17, 15 and 17 of 19 (mark 80%). That passes.", "SrTiO₃'s permittivity between ±1 MV/cm at room temperature, from a fit that is probably extrapolated, and which of two directions in rutile a field lowers more, in r²SCAN+rVV10, PBEsol and the LDA: 1 value is off by 39%, 54% and 17%, or with signs 39%, 54% and 17% (mark 30%); the sign is right in 1, 1 and 1 of 1 (mark 100%). That misses.", "Undoped oxides' soft modes at room temperature, in r²SCAN+rVV10, PBEsol and the LDA: 11 values are off by a mean 17%, 27% and 15%, or with signs −14%, −27% and −9% (mark 15%). That misses.", "Undoped oxides' lattice constants at room temperature, in r²SCAN+rVV10, PBEsol and the LDA: 12 values are off by a mean 0.2%, 0.3% and 1.2%, or with signs −0.2%, −0.3% and −1.2% (mark 0.5%). That passes.", "Undoped oxides' optical permittivity, which for the first method is PBEsol's on its structure, in r²SCAN+rVV10, PBEsol and the LDA: 7 values are off by a mean 15%, 16% and 15%, or with signs 15%, 16% and 15% (mark 10%). That misses.", "Undoped oxides' gaps, mostly optical ones, in HSE06, the dielectric-dependent hybrid, r²SCAN+rVV10, PBEsol and the LDA: 18 values are off by a mean 8%, 6%, 29%, 42% and 40%, or with signs −2.6%, 3.0%, −29%, −42% and −40% (mark 10%); 11 changes are off by 38%, 20%, 38%, 48% and 43% of their mean size (mark 50%); the sign is right in 10, 11, 10, 9 and 10 of 11 (mark 80%). That passes.", "No superlattice has a check against measurements.", "Undoped SrTiO₃ is slightly ferroelectric here in r²SCAN+rVV10 and PBEsol, but not in the LDA, so a change that undoes this can raise its permittivity. The real crystal isn't polar even when cold, because of its ions' quantum motion, which is left out here.", "A ferroelectric cell's permittivity is that of one frozen domain. So a dopant or strain that makes it more polar can lower it here, and yet raise it at room temperature, by bringing the Curie point nearer. No such permittivity has a check against measurements.", "A finer k-mesh moved a soft mode's force constant by up to 0.1 eV/Å² in rutile, anatase and SrTiO₃, which is about 3% of a permittivity of 100, and 30% of one of 1,000. Equivalent axes can differ by as much. Four cases were repeated whole on finer meshes, which moved their gaps by under 1%.", "In the first 63 repeats in Quantum ESPRESSO, with other potentials, PBEsol's 1/ε differed by a median 3%. Soft crystals differed more: KTaO₃'s permittivity was about 330 here and 2,500 there, and BaO's 109 and 75.", "The learned potential slightly favours polar forms. Of the first 135 cells that were searched again from another seed, two ended lower, by 1 and 4 meV per formula unit. "], "doubts": ["Some of these results are doubtful; see the notes after them."], "static_permittivity_normal_to_the_layers": {"r²SCAN+rVV10": 72.5, "PBEsol": 82.7, "LDA": 141}, "static_permittivity_along_a_b_c": {"r²SCAN+rVV10": [60.6, 60.6, 90.7], "PBEsol": [69.3, 69.3, 97.8], "LDA": [118, 118, 210]}, "mean_static_permittivity": {"r²SCAN+rVV10": 70.6, "PBEsol": 78.8, "LDA": 149}, "principal_static_permittivities": {"r²SCAN+rVV10": [39.1, 72.5, 100], "PBEsol": [44.9, 82.7, 109], "LDA": [78.8, 141, 227]}, "optical_permittivity_along_a_b_c": {"PBEsol on the r²SCAN+rVV10 structure": [5.99, 5.99, 6.09], "PBEsol": [6.04, 6.04, 6.12], "LDA": [6.3, 6.3, 6.38]}, "normal to the layers": {"static_permittivity's_numerical_range": {"r²SCAN+rVV10": [70.7, 74.5], "PBEsol": [80.2, 85.3], "LDA": [134, 148]}, "permittivity_between_fields_of_±1_MV_per_cm": {"r²SCAN+rVV10": 80.7, "PBEsol": 99.7, "LDA": 331}, "polarisation_gained_in_each_field_uC_per_cm2": {"r²SCAN+rVV10": [7.06, 7.06], "PBEsol": [8.74, 8.74], "LDA": [29.22, 29.22]}, "energy_stored_in_each_field_J_per_cm3": {"r²SCAN+rVV10": [3.74, 3.74], "PBEsol": [4.82, 4.82], "LDA": [3.74, 3.74]}}, "soft_mode_along_a_b_c_per_cm": {"r²SCAN+rVV10": [166, 166, 154], "PBEsol": [153, 153, 145], "LDA": [118, 118, 83]}, "its_share_of_the_ions'_permittivity": {"r²SCAN+rVV10": [0.22, 0.22, 0.57], "PBEsol": [0.22, 0.22, 0.52], "LDA": [0.11, 0.11, 0.15]}, "the_cell's_lowest_and_highest_optical_vibration_per_cm": {"PBEsol": [82, 786]}, "gap_eV": {"r²SCAN+rVV10": 2.61, "PBEsol": 2.19, "LDA": 2.01, "HSE06": 3.72, "dielectric-dependent hybrid": 3.7}, "dielectric-dependent_hybrid's_share_of_exact_exchange": 0.166, "space_group": {"r²SCAN+rVV10": "Pm, with a polar distortion", "PBEsol": "Pm, with a polar distortion", "LDA": "Pm, with a polar distortion"}, "a_b_c_A": {"r²SCAN+rVV10": [3.983, 3.983, 3.968], "PBEsol": [3.97, 3.97, 3.957], "LDA": [3.927, 3.927, 3.918]}, "angles_deg": {"r²SCAN+rVV10": [90.1, 89.9, 90.2], "PBEsol": [90.1, 89.9, 90.2], "LDA": [90.0, 90.0, 90.1]}, "volume_per_formula_unit_A3": {"r²SCAN+rVV10": 62.94, "PBEsol": 62.36, "LDA": 60.44}, "mean_polar_shift_of_Ti_along_a_b_c_A": {"r²SCAN+rVV10": [-0.099, 0.099, -0.079], "PBEsol": [-0.096, 0.096, -0.078], "LDA": [-0.07, 0.07, -0.051]}, "polarisation_of_the_ions'_shifts_by_formal_charges_uC_per_cm2": {"r²SCAN+rVV10": 21.3, "PBEsol": 21.2, "LDA": 15.5}, "mean_angle_at_the_anions_that_join_octahedra_deg": {"r²SCAN+rVV10": 173.0, "PBEsol": 173.0, "LDA": 174.9}, "what_explains_them_in_r²SCAN+rVV10": {"by_element": {"Ba": {"mean_bond_A": 2.82, "shortest_bond_A": 2.755, "coordination": 11.9, "largest_shift_A": 0.09, "mean_PBEsol_born_charge_along_a_b_c_e": [2.78, 2.78, 2.78]}, "Sr": {"mean_bond_A": 2.773, "shortest_bond_A": 2.691, "coordination": 11.7, "largest_shift_A": 0.13, "mean_PBEsol_born_charge_along_a_b_c_e": [2.62, 2.62, 2.57]}, "Ti": {"mean_bond_A": 1.955, "shortest_bond_A": 1.872, "coordination": 5.4, "largest_shift_A": 0.17, "mean_PBEsol_born_charge_along_a_b_c_e": [6.36, 6.36, 6.56]}, "O": {"largest_shift_A": 0.07, "mean_PBEsol_born_charge_along_a_b_c_e": [-3.04, -3.04, -3.1]}}, "framework's_bonds": {"ideal": 48, "lost": 0, "new": 0}, "valence_edge": {"over_the_mean_potential_at_the_oxygen_cores_eV": 122.1, "elements'_shares": {"O": 0.99}}, "conduction_edge": {"over_the_mean_potential_at_the_oxygen_cores_eV": 124.7, "elements'_shares": {"Ti": 0.91, "O": 0.07}}}, "changes": {"from": "perovskite SrTiO₃, stress-free", "1000 over the mean static permittivity": {"r²SCAN+rVV10": 12.7, "PBEsol": 9.6, "LDA": 5.2, "methods_agree_on_the_sign": "yes"}, "the gap, in eV": {"r²SCAN+rVV10": 0.23, "PBEsol": 0.07, "LDA": 0.03, "HSE06": 0.23, "dielectric-dependent hybrid": 0.28, "methods_agree_on_the_sign": "yes"}}, "r²SCAN+rVV10_structure": {"cell_A": [[3.99, -3.99, 0.008], [0.008, -0.008, 7.935], [-7.952, -7.952, 0.0]], "fractional_positions": {"Ba": "0.4948 0.9979 0.7508; 0.4948 0.4979 0.7508; 0.9947 0.9980 0.5000; 0.9947 0.4980 0.5000; 0.4948 0.9979 0.2492; 0.4948 0.4979 0.2492", "Sr": "0.9875 0.9955 0.0000; 0.9875 0.4955 0.0000", "Ti": "0.9837 0.2431 0.7538; 0.9837 0.7431 0.7538; 0.4833 0.2438 0.5000; 0.4833 0.7438 0.5000; 0.9837 0.2431 0.2462; 0.9837 0.7431 0.2462; 0.4818 0.2430 0.0000; 0.4818 0.7430 0.0000", "O": "0.0054 0.0046 0.7557; 0.2545 0.2530 0.8786; 0.0054 0.5046 0.7557; 0.2545 0.7530 0.8786; 0.7619 0.2530 0.8774; 0.7619 0.7530 0.8774; 0.5065 0.0042 0.5000; 0.2592 0.2518 0.6238; 0.7596 0.2519 0.6286; 0.5065 0.5042 0.5000; 0.2592 0.7518 0.6238; 0.7596 0.7519 0.6286; 0.0054 0.0046 0.2443; 0.2592 0.2518 0.3762; 0.0054 0.5046 0.2443; 0.2592 0.7518 0.3762; 0.7596 0.2519 0.3714; 0.7596 0.7519 0.3714; 0.5082 0.0049 0.0000; 0.2545 0.2530 0.1214; 0.7619 0.2530 0.1226; 0.5082 0.5049 0.0000; 0.2545 0.7530 0.1214; 0.7619 0.7530 0.1226"}}, "notes_on_the_results": {"doubts": ["In the LDA a field of 1 MV/cm seems to switch the cell to another polarisation or form, so the permittivity between the fields includes that jump, and may not be reversible.", "In r²SCAN+rVV10, PBEsol and the LDA the cell is polar, so its permittivity may be a frozen ferroelectric's, and far from that at room temperature."]}, "run_times": ["a search with the learned potential PET-MAD, 3 runs (20 to 40 atoms): 81 to 302 s each on 16 vCPUs (AMD EPYC).", "PBEsol relaxation in VASP, 5 runs (40 atoms): 351 to 937 s each on 32 vCPUs (AMD EPYC, Intel Xeon).", "PBEsol forces on displaced atoms in VASP, 4 runs (40 atoms): 2,382 to 2,774 s each on 32 vCPUs (AMD EPYC).", "r²SCAN+rVV10 relaxation in VASP (40 atoms): 1,194 s on 32 vCPUs (AMD EPYC).", "PBEsol permittivity and Born charges by perturbation theory in VASP, 2 runs (40 atoms): 2,774 to 3,240 s each on 32 vCPUs (Intel Xeon).", "r²SCAN+rVV10 forces on displaced atoms in VASP, 3 runs (40 atoms): 938 to 1,447 s each on 32 vCPUs (AMD EPYC, Intel Xeon).", "r²SCAN+rVV10 relaxation under constant forces in VASP, 2 runs (40 atoms): 1,354 to 1,634 s each on 32 vCPUs (AMD EPYC, Intel Xeon).", "PBEsol relaxation under constant forces in VASP (40 atoms): 808 s on 32 vCPUs (AMD EPYC).", "LDA relaxation in VASP, 3 runs (40 atoms): 488 to 1,236 s each on 32 vCPUs (AMD EPYC).", "LDA forces on displaced atoms in VASP, 2 runs (40 atoms): 345 to 1,365 s each on 32 vCPUs (AMD EPYC).", "LDA permittivity and Born charges by perturbation theory in VASP (40 atoms): 1,408 s on 32 vCPUs (AMD EPYC).", "LDA relaxation under constant forces in VASP, 2 runs (40 atoms): 383 to 1,284 s each on 32 vCPUs (AMD EPYC).", "r²SCAN+rVV10 levels on a fine mesh in VASP (40 atoms): 578 s on 32 vCPUs (AMD EPYC).", "PBEsol levels on a fine mesh in VASP, 2 runs (40 atoms): 421 to 427 s each on 32 vCPUs (AMD EPYC).", "LDA levels on a fine mesh in VASP (40 atoms): 282 s on 32 vCPUs (AMD EPYC).", "HSE06 single point in VASP, 3 runs (20 to 40 atoms): 371 to 970 s each on 32 vCPUs (AMD EPYC).", "dielectric-dependent hybrid single point in VASP (40 atoms): 603 s on 32 vCPUs (AMD EPYC).", "PBEsol relaxation in VASP, 6 runs (20 atoms): 125 to 316 s each on 16 vCPUs (AMD EPYC, Intel Xeon).", "PBEsol forces on displaced atoms in VASP, 4 runs (20 atoms): 767 to 1,289 s each on 16 vCPUs (AMD EPYC).", "r²SCAN+rVV10 relaxation in VASP, 3 runs (20 atoms): 293 to 1,237 s each on 16 vCPUs (AMD EPYC).", "PBEsol permittivity and Born charges by perturbation theory in VASP, 2 runs (20 atoms): 1,120 to 1,308 s each on 16 vCPUs (AMD EPYC, Intel Xeon).", "r²SCAN+rVV10 forces on displaced atoms in VASP, 5 runs (20 atoms): 593 to 859 s each on 16 vCPUs (AMD EPYC).", "LDA relaxation in VASP, 2 runs (20 atoms): 174 to 856 s each on 16 vCPUs (AMD EPYC, Intel Xeon).", "LDA forces on displaced atoms in VASP, 3 runs (20 atoms): 135 to 547 s each on 16 vCPUs (AMD EPYC).", "PBEsol levels on a fine mesh in VASP, 2 runs (20 atoms): 176 to 291 s each on 16 vCPUs (AMD EPYC)."]}